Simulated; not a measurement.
{"formula": "Ni3RhTe8", "space_group": "C2/m", "property": "optical response and colour of a metal", "method": {"name": "r²SCAN+rVV10", "program": "dft", "known_error": "In our tests on 21 metals, its reflectance near 633 nm missed the measured one by 4 percentage points in the median, but by 19 to 28 in copper, TiN and AuAl₂, and in an earlier test by 38 in VN."}, "notes": ["The spectrum is that of independent particles, without local fields or spin–orbit coupling. The free electrons' damping isn't calculated, but taken as 0.1 eV. The transitions between bands are smeared by 0.1 eV, and their lifetimes, which would smooth peaks and dips, are left out.", "A reflectance is a flat surface's at normal incidence, and the colour is that of its mirror reflection in daylight. They and ε are means over polarisations. The film is free-standing and has that mean ε, and the sunlight is AM1.5G. The sphere is far smaller than the wavelength, and a value for a range is a mean over photon energy.", "Local fields would change ε most for light polarised perpendicular to its layers.", "The lowest plasmon is taken as the first energy at which ε₁ rises through zero with an ε₂ under 2, or under 5 if that zero is sharp. The strongest peak of energy loss can lie far higher. Over 8 eV ε₁ often grazes zero, so the plasmon can be many eV wide, and another zero could have counted. Its energy hasn't been tested against measurement."], "structure": {"cell": {"a": 10.591, "b": 7.771, "c": 8.545, "beta": 128.03}, "sites": [["Ni", "2a", 0, 0, 0], ["Ni", "4f", 0.25, 0.25, 0.5], ["Rh", "2b", 0, 0.5, 0], ["Te", "4i", 0.0475, 0, 0.334], ["Te", "4i", 0.4517, 0, 0.6599], ["Te", "8j", 0.2088, 0.2462, 0.1672]], "relaxed_in": "r²SCAN+rVV10", "starting_structure": "a calculated one from the Alexandria database"}, "values": {"unscreened_plasma_energy_of_free_electrons_eV": 3.61, "least_unscreened_plasma_energy_over_polarisations_eV": 3.18, "polarisation_of_plasmon_and_onset": "in the direction in which the crystal conducts best", "lowest_plasmon_eV": 18.53, "interband_onset_eV": null, "reflectance_percent": {"450 nm": 57, "550 nm": 63, "633 nm": 64, "650 nm": 64}, "permittivity_at_633_nm": {"ε1": -7.9, "ε2": 23}, "interband_ε2": {"0.5 eV": 68, "0.75 eV": 47, "1 eV": 37, "1.25 eV": 34, "1.5 eV": 30, "2 eV": 22, "3 eV": 9.0, "5 eV": 5.5}, "plasmonic_quality_−ε1/ε2_at_633_nm": 0.35, "colour_CIELAB": {"L*": 83, "a*": -1, "b*": 5, "C*": 5}, "sunlight_absorbed_by_an_opaque_piece_percent": 37, "daylight_through_a_10_nm_film_percent": 23, "width_of_hyperbolic_range_eV": 0.0, "absorption_of_a_small_sphere_in_water_um2_per_um3": {"400 to 700 nm": 19, "700 to 1350 nm": 4.3}, "mean_interband_ε2_from_800_to_2500_nm": 40}, "ground_state": {"method": "r²SCAN+rVV10", "program": "dft", "energy_above_hull_meV_per_atom": 2, "magnetic_order": "none"}, "notes_on_the_results": {"notes": ["The free electrons' plasma energy is 3.61 eV (3.9 along b, 3.7 nearly perpendicular to the ab plane and 3.2 at 5° from a). The plasmon is given for light polarised in the direction in which the crystal conducts best. That polarisation's ε₁ first rises through zero at 4.55 eV, but with an ε₂ of 4.9 that is too damped to count as a plasmon. With such a loss a zero counts only if its width is under a fifth of its energy, and this one's width is 1.79 eV. The lowest zero that is sharp, or has little loss, is the plasmon at 18.53 eV.", "For light polarised in the direction in which the crystal conducts best, the ε₂ of the transitions between bands is already over 1 at 0.3 eV, the lowest energy that is looked at, so no onset is given. A clear window, in which it stays under 1 just above the plasmon, is looked for only where the plasmon lies under 5 eV.", "At 633 nm, depending on the polarisation, the reflectance runs from 60 to 66%, a contrast of 5 points by the unrounded values.", "The absorption of a small sphere of it in water has no strong, clear peak between 0.5 and 5 eV, but rises to 74 μm² per μm³ by 5 eV. The sphere's plasmon needs ε₁ near −3.5 and a small ε₂.", "From 4.55 eV to 6.94 eV, ε₁ is negative for one polarisation and positive for another, and that is the widest of several such stretches. But to count as hyperbolic it has to be larger in size than ε₂ in both, and no such range is 0.05 eV wide. Within that stretch it comes nearest at 6.56 eV, where ε is −0.89 + 4.0i along a and 1.4 + 5.9i along b."]}, "run_times": {"this_property": ["r²SCAN+rVV10 single point with independent-particle optics (12 atoms, 245 k-points, 199 bands, k·p interpolation between the k-points): 85 s on 16 vCPUs (AMD EPYC)."]}}